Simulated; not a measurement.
{"formula": "LiCaPuO5", "space_group": "C2/c", "property": "relaxed structure and formation energy", "method": {"name": "r²SCAN+U (U = 1 eV on Pu)", "program": "dft", "known_error": "On 18 oxides and halides of Np and Pu in our tests, each left out of the fit of its elements' energies, it missed measured formation enthalpies by 0.04 eV per atom on average, but, partly against estimated enthalpies, it put some halides 0.05 to 0.27 too low."}, "notes": ["A learned potential took the relaxation's first steps, and DFT finished it. No distortion of lower symmetry was looked for, except any that an order of spins or orbitals brings, so the crystal may be unstable against one.", "The values with spin–orbit coupling rest on a further run, with no atom moved and the spins started along c. All the others leave it out.", "The hull is built from a list of measured and predicted phases of these elements, in the same method. Most of those were relaxed by a learned potential and then loosely by DFT, which in a few left the potential's cell as it was.", "The energies of the metals with a U, and of O₂, F₂ and Cl₂, each have a shift that is fitted to measured formation enthalpies.", "The density takes Pu's mass number as 244.", "A label such as O1 counts that element's sites, in the structure's order.", "The formation energy is relative to bcc Li, fcc Ca, Pu's fitted energy and O₂'s fitted energy.", "Our list of phases has no other structure of this formula, so none was compared.", "The moments on plutonium are the spins alone, without the orbital moment, which opposes the spin and is usually as large or larger. The real moments on plutonium, and their order, may be quite different, or they may vanish.", "Plutonium has no stable isotope, so this crystal is radioactive.", "The formation energy isn't corrected for spin–orbit coupling.", "In our tests on NpO₂ and PuO₂, the gap in r²SCAN+U was 0.9 to 1.4 eV too narrow (against the measured gaps in McCleskey et al., J. Appl. Phys. 113, 013515, 2013).", "With spin–orbit coupling a gap in r²SCAN+U is usually too narrow, so it needn't be nearer the real one than the gap without.", "r²SCAN+U can choose the wrong magnetic order, or give one to a crystal that really has none."], "caution": "Some of these results are doubtful; see the notes after them.", "values": {"formation_energy_eV_per_atom": -2.615, "energy_above_hull_meV_per_atom": 52, "band_gap_eV": 1.86, "gap_is_direct": false, "least_direct_gap_eV": 1.93, "density_g_per_cm3": 5.58, "volume_Å3_per_atom": 13.81, "magnetic_order": "antiferromagnetic", "kind_of_order_is_decided_in_this_method": true, "net_moment_μB_per_formula_unit": 0.0, "band_gap_with_spin_orbit_eV": 1.47, "dimensions_of_bonding": 3, "is_polar": false, "nearest_neighbours_Å": {"Pu–O": 1.89, "Li–O": 1.92, "Ca–O": 2.27}, "neighbours": {"Li": "4 O (2 at 1.92 and 2 at 1.93 Å) [LiO₄ tetrahedron, angles 92 to 117°]", "Ca": "7 O (1 at 2.27, 4 at 2.42 and 2 at 2.83 Å)", "Pu": "6 O (2 at 1.89, 2 at 1.96 and 2 at 2.13 Å) [PuO₆ octahedron, uneven bonds, angles 84 to 96°]", "O1": "2 Pu at 2.13 Å and 1 Ca at 2.27 Å", "O2": "1 Pu at 1.89 Å, 1 Li at 1.93 Å and 1 Ca at 2.42 Å", "O3": "1 Li at 1.92 Å, 1 Pu at 1.96 Å and 2 Ca at 2.42 and 2.83 Å"}, "shortest_distances_of_other_pairs_Å": {"Li–Ca": 3.34, "Ca–Pu": 3.44, "Li–Pu": 3.45, "Pu–Pu": 3.97}, "lowest_mixture_of_other_formulas": [{"formula": "Ca2Pu2O7", "space_group": "P-1", "share_of_atoms": 0.481, "formation_energy_eV_per_atom": -3.259, "structure_is_by_analogy": true}, {"formula": "Li5PuO6", "space_group": "C2/m", "share_of_atoms": 0.3, "formation_energy_eV_per_atom": -2.348, "structure_is_from": "Alexandria"}, {"formula": "Ca3PuO6", "space_group": "R-3", "share_of_atoms": 0.125, "formation_energy_eV_per_atom": -3.153, "structure_is_by_analogy": true}, {"formula": "O2", "share_of_atoms": 0.094}], "energy_above_that_mixture_meV_per_atom": 52}, "structure": {"cell": {"a": 6.744, "b": 9.195, "c": 7.826, "beta": 114.41}, "sites": [["Li", "4e", 0, 0.0567, 0.25], ["Ca", "4e", 0, 0.4196, 0.25], ["Pu", "4c", 0.25, 0.25, 0], ["O", "4e", 0, 0.6668, 0.25], ["O", "8f", 0.0351, 0.2032, 0.0879], ["O", "8f", 0.2475, 0.4454, 0.0987]], "relaxed_in": "r²SCAN+U (U = 1 eV on Pu)", "before_relaxation": {"source": "a calculated one from the Alexandria database", "space_group": "C2/c", "cell": {"a": 6.879, "b": 9.289, "c": 7.876, "beta": 114.43}, "sites": [["Li", "4e", 0, 0.0565, 0.25], ["Ca", "4e", 0, 0.4218, 0.25], ["Pu", "4c", 0.25, 0.25, 0], ["O", "4e", 0, 0.6703, 0.25], ["O", "8f", 0.0387, 0.2047, 0.0914], ["O", "8f", 0.2464, 0.4468, 0.0953]]}}, "notes_on_the_results": {"notes": ["Through its 4 O, Li shares an edge with 1 Ca, and corners with 4 Ca and 4 Pu. Through its 7 O, Ca shares edges with 1 Li, 2 Ca and 4 Pu, and corners with 4 Li. Through its 6 O, Pu shares edges with 4 Ca, and corners with 4 Li and 2 Pu (Pu–O–Pu 138°).", "Occupations of the f shells' natural orbitals, out of 1 for each spin, with U = 1 eV on Pu: Pu, majority 0.99, 0.59, 0.54, 0.37, 0.24, 0.22, 0.19 and minority 0.48, 0.41, 0.26, 0.22, 0.20, 0.17, 0.00. These 5f orbitals are found without spin–orbit coupling, which would mix them, so the real states are combinations of them.", "The electrons with a U may settle in several states, and this is the lowest that a search found in this cell.", "The band gap is indirect, from the zone-boundary point k = (0, 1, 0) to Γ. The least direct gap lies at the zone-boundary point k = (0, 1, 0). Here k is in the reciprocal axes of the conventional cell."]}, "run_times": {"relaxation_and_ground_state": ["The learned potential PET-OMat, first guess at the structure, which DFT may not use (16 atoms): 9 s on 4 vCPUs (Intel Xeon).", "r²SCAN+U single point, 9 runs (16 atoms): from 14 s (45 k-points, light settings) to 55 s (45 k-points, spin-polarised) on 4 vCPUs (Intel Xeon), summing to 5.1 min.", "r²SCAN+U single point, 10 runs (spin-polarised): from 17 s (32 atoms, 24 k-points, light settings) to 60 s (16 atoms, 180 k-points) on 16 vCPUs (Intel Xeon), summing to 4.9 min.", "r²SCAN+U search for the lowest filling of the orbitals, 2 runs (16 atoms, 12 k-points, spin-polarised, light settings): 33 s to 2.6 min each on 4 vCPUs (Intel Xeon).", "r²SCAN+U relaxation (16 atoms, 45 k-points, spin-polarised, 11 steps): 95 s on 16 vCPUs (Intel Xeon).", "r²SCAN+U single point with band energies, 3 runs (16 atoms, spin-polarised): from 23 s (30 k-points, bands at 13 k-points) to 1.9 min (180 k-points, bands at 196 k-points) on 16 vCPUs (Intel Xeon), summing to 3.7 min.", "r²SCAN+U+SOC single point with band energies, 2 runs (16 atoms, 30 k-points): 54 s (bands at 13 k-points) and 7.6 min (with a search for the band edges over many further k-points) on 16 vCPUs (Intel Xeon).", "Together these used 5.5 vCPU-hours."]}}